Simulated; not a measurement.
{"material": "amorphous Ca₄₅Ni₂₂Zr₂₀B₁₃", "family": "amorphous metals", "design": {"base": "Ca", "second": "B", "second_percent": 13, "third": "Zr", "third_percent": 20, "fourth": "Ni", "fourth_percent": 22}, "nominal_atomic_percent": {"B": 13.0, "Ca": 45.0, "Ni": 22.0, "Zr": 20.0}, "method": "The learned potential PET-MAD-S 1.6 cooled 6 melts of about 99 atoms (starting temperature 3400 to 4200 K) at 93 to 110 K/ps, with its pressure corrected to DFT's, to 45% of their starting temperature, and then to 300 K in a few ps. r²SCAN then relaxed each glass's atoms and volume at 0 K. So fast a quench leaves more disorder than a real glass has, and the composition may really crystallise or unmix. VASP then calculated the cells in r²SCAN at one k-point, without spin. A cell counts as relaxed if no force is over 0.15 eV/Å. For the moduli, our DFT code relaxed the atoms of each cell further, to a tolerance of 0.01 eV/Å, in r²SCAN at one k-point, at VASP's volume and with spin treated as in VASP. In the cells that gave moduli, atoms moved by up to 1.34 Å, so some of the moduli are of a slightly different structure from the other values'. Our DFT code then relaxed the atoms again under each of six strains, at ±1%. A cell gives no moduli if an atom then moves by over 0.15 Å. The cells that stay elastic may be stiffer than the others. A standard error from two or three cells can be far too small. One k-point is coarse for a metal, so a finer mesh could move the moduli either way. The moduli are Voigt's averages, an upper bound. Neighbours are counted within the mean of their solid-angle shells (but within 0.4 Å of the sum of their covalent radii for a pair of B or P with B, Si, P or Ge), and their means are over the atoms. The mean bond length averages each kind of bond's median. In the list of neighbours alone, the pairs of Ca with any metal are instead counted up to the first minimum in each pair's radial distribution function, pooled over our metallic glasses: 5.02 Å for Ca–Ca, 4.02 Å for Ca–Ni and 4.56 Å for Ca–Zr. Those minima are broad, and cutoffs that were 0.1 Å shorter would lower the count around Ca by 2%. The longest of those pairs needn't touch. The solid-angle shells leave out a large atom's furthest neighbours, so the mean coordination number is under this list's average of 12.6, and the mean bond length is shorter than it would be over this list's pairs. Counts up to those minima weren't in the check against measurements. The formation energy is from the elements' crystals and molecules, whose runs had their own cutoff and k-meshes, with no correction.", "check_against_measurements": {"summary": "Against measurements on amorphous metals, this method's mean error, and its root-mean-square error in a change, were: density 3% high and 9% (31 cases); Young's modulus 9% low and 17% (58 cases, and 2 with no value). Over amorphous materials of all sorts, they were 1% high and 2% for 50 bond lengths, and 1% high and 13% for 53 coordination numbers. No formation energy or thermal conductivity was compared. Magnetisations were compared almost only for alloys rich in Fe, Co and Ni. The spins start parallel, so a dilute alloy can keep a moment here and really be no ferromagnet, as Co₄₅Y₅₅ did, with 0.12 T. Moduli for which DFT relaxed the atoms under strain, as here, weren't compared with measurements. In those that were, a learned potential proposed how the atoms shift, which relaxes them less fully, and so gives stiffer values. So this record's method is probably further below measured moduli, on average, than that comparison shows.", "properties": {"density": {"bar": "missed, with an error in a change of 9%, against a bar of 5.5% and 80% for predicting no change", "least_change_taken_as_resolved": "10%"}, "Young's modulus": {"bar": "unchecked", "least_change_taken_as_resolved": "22%"}}}, "caution": "Some of these results are doubtful; see the notes after them.", "density_g_per_cm3": {"mean": 3.233, "standard_error": 0.015, "cells": 6}, "youngs_modulus_gpa": {"mean": 27.62, "standard_error": 1.571, "cells": 3}, "mean_coordination": {"mean": 11.483, "standard_error": 0.053, "cells": 6}, "mean_bond_length_angstrom": {"mean": 3.217, "standard_error": 0.011, "cells": 6}, "formation_energy_ev_per_atom": {"mean": -0.064, "standard_error": 0.007, "cells": 6}, "reuss_lower_bound_on_youngs_modulus_gpa": 24.127, "neighbours": {"B": {"B": {"number": 0.821, "median_distance_angstrom": 1.708}, "Ca": {"number": 1.756, "median_distance_angstrom": 2.884}, "Ni": {"number": 1.974, "median_distance_angstrom": 2.08}, "Zr": {"number": 3.859, "median_distance_angstrom": 2.506}}, "Ca": {"B": {"number": 0.511, "median_distance_angstrom": 2.884}, "Ca": {"number": 10.075, "median_distance_angstrom": 3.94}, "Ni": {"number": 1.787, "median_distance_angstrom": 3.005}, "Zr": {"number": 2.03, "median_distance_angstrom": 3.62}}, "Ni": {"B": {"number": 1.176, "median_distance_angstrom": 2.08}, "Ca": {"number": 3.656, "median_distance_angstrom": 3.005}, "Ni": {"number": 1.71, "median_distance_angstrom": 2.545}, "Zr": {"number": 3.29, "median_distance_angstrom": 2.703}}, "Zr": {"B": {"number": 2.529, "median_distance_angstrom": 2.506}, "Ca": {"number": 4.571, "median_distance_angstrom": 3.62}, "Ni": {"number": 3.622, "median_distance_angstrom": 2.703}, "Zr": {"number": 3.782, "median_distance_angstrom": 3.242}}}, "notes_on_the_results": {"known_limit": "A later test found that the cells of amorphous Ca₄₅Ni₂₂Zr₂₀B₁₃ have partly unmixed. On average, Ca is 83% of the atoms in a cell's richer half and 25% in the other, where a random mix would give about 54% and 36%. The means over the cells may therefore depend on their size, and needn't be a uniform film's.", "remarks": ["Cell 2 gave no elastic constants. An atom moved by over 0.15 Å under a strain of 1%, which doesn't count as elastic.", "Cell 3 gave no elastic constants. An atom moved by over 0.15 Å under a strain of 1%, which doesn't count as elastic.", "Cell 6 gave no elastic constants. An atom moved by over 0.15 Å under a strain of 1%, which doesn't count as elastic."]}, "run_times": ["tight r²SCAN relaxation in our DFT code, 6 runs (95 to 101 atoms): 66 to 203 s each on 16 vCPUs (AMD EPYC).", "r²SCAN relaxations in our DFT code at a strain of each sign, 24 runs (95 to 101 atoms): 97 to 590 s each on 16 vCPUs (AMD EPYC, Intel Xeon)."]}